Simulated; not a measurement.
{"formula": "La3Co3Ga", "space_group": "Cmcm", "property": "relaxed structure and formation energy", "method": {"name": "r²SCAN", "program": "dft", "known_error": "On magnetic metals in our tests, it missed measured formation enthalpies by 0.08 eV per atom and volumes by 2% on average. Its competing phases and elements may have used any of our builds. Put on one zero, their energies agreed within 0.13 meV per atom in nine of ten, but about one magnetic run in fifty ended in another state."}, "notes": ["The hull is built from a list of measured and predicted phases of these elements, in the same method. Most of those were relaxed by a learned potential and then loosely by DFT, which in a few left the potential's cell as it was.", "In our tests the cohesive energies of 22 transition metals missed by 0.4 eV per atom on average, and a compound carries its elements' errors in proportion.", "The states at the Fermi level are averaged over about 0.1 eV.", "A label such as La1 counts that element's sites, in the structure's order.", "The formation energy is relative to double hcp La, ferromagnetic fcc Co (lower in r²SCAN than its usual form) and α-Ga.", "Our list of phases has no other structure of this formula, so none was compared.", "r²SCAN puts the magnetic metals Cr, Fe and Co too low in energy beside many of their compounds, so one that has been made can seem unstable, most of all where that element is among its competing phases. In our tests, the formation energies of CoSb, Co₂P, Zr₂Co, HfCo₂, FeGe, FeSi and Cr₃Si lay about 0.1 to 0.2 eV per atom above measured ones, but those of Pt's alloys with Cr or Fe (CrPt₃, FePt, FePt₃ and Fe₃Pt) lay about as far below.", "r²SCAN can give a metal moments that are too large, or that the real one lacks, and can choose the wrong order."], "structure": {"cell": {"a": 4.349, "b": 10.949, "c": 12.86}, "sites": [["La", "4c", 0, 0.027, 0.25], ["La", "8f", 0, 0.2618, 0.6067], ["Co", "4c", 0, 0.3569, 0.25], ["Co", "8f", 0, 0.439, 0.0833], ["Ga", "4a", 0, 0, 0]], "relaxed_in": "r²SCAN", "before_relaxation": {"source": "a guess, made by putting other elements into another crystal's structure, and relaxing or resizing it with learned potentials", "space_group": "Cmcm", "cell": {"a": 4.318, "b": 10.563, "c": 13.34}, "sites": [["La", "4c", 0, 0.0292, 0.25], ["La", "8f", 0, 0.262, 0.607], ["Co", "4c", 0, 0.3637, 0.25], ["Co", "8f", 0, 0.436, 0.0817], ["Ga", "4a", 0, 0, 0]]}}, "values": {"formation_energy_eV_per_atom": -0.152, "energy_above_hull_meV_per_atom": 87, "cohesive_energy_eV_per_atom": 4.27, "band_gap_eV": 0.0, "states_at_fermi_level_per_eV_per_atom": 0.61, "unenhanced_sommerfeld_coefficient_mJ_per_K2_per_mol_of_atoms": 1.45, "density_g_per_cm3": 7.19, "volume_Å3_per_atom": 21.87, "magnetic_order": "antiferromagnetic", "kind_of_order_is_decided_in_this_method": true, "net_moment_μB_per_formula_unit": 0.0, "dimensions_of_bonding": 3, "is_polar": false, "nearest_neighbours_Å": {"Co–Co": 2.32, "Co–Ga": 2.51, "La–Co": 2.86}, "neighbours": {"La1": "7 Co (2 at 2.86, 4 at 3.20 and 1 at 3.61 Å), 2 Ga at 3.23 Å and 6 La (2 at 3.66 and 4 at 3.67 Å)", "La2": "6 Co at 3.11 to 3.29 Å, 3 Ga (1 at 3.18 and 2 at 3.66 Å) and 6 La at 3.51 to 3.69 Å", "Co1": "2 Co at 2.32 Å (135° apart) and 7 La (2 at 2.86, 4 at 3.13 and 1 at 3.61 Å)", "Co2": "2 Co at 2.32 and 2.53 Å, 2 Ga at 2.51 Å and 6 La at 3.11 to 3.29 Å", "Ga": "4 Co at 2.51 Å and 8 La (2 at 3.18, 2 at 3.23 and 4 at 3.66 Å)"}, "lowest_mixture_of_other_formulas": [{"formula": "LaCo3", "space_group": "R-3m", "share_of_atoms": 0.476, "formation_energy_eV_per_atom": -0.036, "structure_is_from": "Alexandria"}, {"formula": "La5Ga3", "space_group": "P4/ncc", "share_of_atoms": 0.381, "formation_energy_eV_per_atom": -0.557, "structure_is_from": "the Materials Project"}, {"formula": "LaCo", "space_group": "P6_3/mmc", "share_of_atoms": 0.143, "formation_energy_eV_per_atom": -0.07, "structure_is_from": "our own calculations"}], "energy_above_that_mixture_meV_per_atom": 87}, "notes_on_the_results": {"notes": ["DFT reaches this structure both by itself and after a learned potential has taken the relaxation's first steps. No distortion of lower symmetry was looked for, except any that an order of spins or orbitals brings, so the crystal may be unstable against one.", "The relaxed crystal is itself among the listed phases, one built by analogy with a form of Pr₃Co₃Ga."]}, "run_times": {"relaxation_and_ground_state": ["The learned potential PET-OMat, first guess at the structure, which DFT may not use (14 atoms): 12 s on 4 vCPUs (AMD EPYC).", "r²SCAN single point, 3 runs (14 atoms): from 35 s (180 k-points, light settings) to 41 s (40 k-points, spin-polarised) on 4 vCPUs (Intel Xeon), summing to 1.9 min.", "r²SCAN single point, 20 runs (spin-polarised): from 18 s to 5.4 min (both of those: 14 atoms, 180 k-points, light settings) on 16 vCPUs, summing to 23 min.", "r²SCAN relaxation, 3 runs (spin-polarised): from 26 s (14 atoms, 54 k-points, 5 steps) to 2.8 min (28 atoms, 72 k-points, 6 steps) on 16 vCPUs (Intel Xeon), summing to 4.6 min.", "r²SCAN single point, 2 runs (14 atoms, 180 k-points, spin-polarised, light settings): 3.9 to 11 min each on 16 vCPUs (Intel Xeon).", "r²SCAN single point with band energies (28 atoms, 162 k-points, bands at 102 k-points, spin-polarised): 1.8 min on 16 vCPUs (Intel Xeon).", "Together these used 12 vCPU-hours."]}}